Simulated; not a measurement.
{"formula": "KCaNiCl6", "space_group": "C2", "property": "relaxed structure and formation energy", "method": {"name": "r²SCAN+U+rVV10 (U = 2.4 eV on Ni)", "program": "dft", "known_error": "On oxides and halides with a U in our tests, it missed measured formation enthalpies by 0.03 eV per atom and volumes by 2% on average. Its competing phases and elements may have used any of our builds. Put on one zero, their energies agreed within 0.13 meV per atom in nine of ten, but about one magnetic run in fifty ended in another state."}, "notes": ["A learned potential took the relaxation's first steps, and DFT finished it. No distortion of lower symmetry was looked for, except any that an order of spins or orbitals brings, so the crystal may be unstable against one.", "The hull is built from a list of measured and predicted phases of these elements, in the same method. Most of those were relaxed by a learned potential and then loosely by DFT, which in a few left the potential's cell as it was.", "The energies of the metals with a U, and of O₂, F₂ and Cl₂, each have a shift that is fitted to measured formation enthalpies.", "A label such as Cl1 counts that element's sites, in the structure's order.", "The formation energy is relative to bcc K, fcc Ca, Ni's fitted energy and Cl₂'s fitted energy.", "Our list of phases has no other structure of this formula, so none was compared.", "Its gap is called direct or indirect in the zone of the magnetic cell, which is twice as large as the crystal's primitive cell and folds its bands.", "In our tests on five chlorides and bromides, the gap in r²SCAN with a U was up to 1.5 eV too narrow.", "r²SCAN+U+rVV10 can choose the wrong magnetic order, or give one to a crystal that really has none."], "caution": "Some of these results are doubtful; see the notes after them.", "structure": {"cell": {"a": 6.862, "b": 10.889, "c": 6.626, "beta": 92.76}, "sites": [["K", "2a", 0, 0, 0], ["Ca", "2b", 0, 0.6807, 0.5], ["Ni", "2b", 0, 0.3298, 0.5], ["Cl", "4c", 0.1407, 0.4761, 0.6983], ["Cl", "4c", 0.1558, 0.1865, 0.6937], ["Cl", "4c", 0.225, 0.8234, 0.7359]], "relaxed_in": "r²SCAN+U+rVV10 (U = 2.4 eV on Ni)", "before_relaxation": {"source": "a calculated one from the Alexandria database", "space_group": "C2", "cell": {"a": 6.903, "b": 11.16, "c": 6.881, "beta": 91.98}, "sites": [["K", "2a", 0, 0, 0], ["Ca", "2b", 0, 0.6773, 0.5], ["Ni", "2b", 0, 0.3307, 0.5], ["Cl", "4c", 0.1343, 0.4733, 0.6908], ["Cl", "4c", 0.1505, 0.1912, 0.6866], ["Cl", "4c", 0.2172, 0.8223, 0.7272]]}}, "values": {"formation_energy_eV_per_atom": -1.646, "energy_above_hull_meV_per_atom": 136, "band_gap_eV": 0.55, "gap_is_direct": false, "least_direct_gap_eV": 0.57, "density_g_per_cm3": 2.35, "volume_Å3_per_atom": 27.47, "magnetic_order": "antiferromagnetic", "kind_of_order_is_decided_in_this_method": true, "net_moment_μB_per_formula_unit": 0.0, "dimensions_of_bonding": 3, "is_polar": true, "nearest_neighbours_Å": {"Ni–Cl": 2.25, "Ca–Cl": 2.65, "K–Cl": 3.07}, "neighbours": {"K": "6 Cl (2 at 3.07, 2 at 3.10 and 2 at 3.11 Å) [KCl₆ octahedron, angles 81 to 102°]", "Ca": "6 Cl (2 at 2.65 and 4 at 2.74 Å) [CaCl₆ octahedron, angles 71 to 108°]", "Ni": "6 Cl (2 at 2.25, 2 at 2.26 and 2 at 2.51 Å) [NiCl₆ octahedron, uneven bonds]", "Cl1": "1 Ni at 2.25 Å, 1 Ca at 2.74 Å and 1 K at 3.11 Å", "Cl2": "1 Ni at 2.26 Å, 1 Ca at 2.74 Å and 1 K at 3.10 Å", "Cl3": "1 Ni at 2.51 Å, 1 Ca at 2.65 Å and 1 K at 3.07 Å"}, "shortest_distances_of_other_pairs_Å": {"Ca–Ni": 3.8}, "lowest_mixture_of_other_formulas": [{"formula": "KCa2Cl5", "space_group": "P2_1/c", "share_of_atoms": 0.444, "formation_energy_eV_per_atom": -2.632, "structure_is_by_analogy": true}, {"formula": "NiCl2", "space_group": "R-3m", "share_of_atoms": 0.333, "formation_energy_eV_per_atom": -1.039, "structure_is_from": "the Materials Project"}, {"formula": "KCl3", "space_group": "Pnma", "share_of_atoms": 0.222, "formation_energy_eV_per_atom": -1.197, "structure_is_from": "our own calculations"}], "energy_above_that_mixture_meV_per_atom": 136}, "notes_on_the_results": {"notes": ["Through its 6 Cl, Ca shares edges with 3 Ni. Through its 6 Cl, Ni shares edges with 3 Ca. That count leaves out K.", "Occupations of the d shells' natural orbitals, out of 1 for each spin, with U = 2.4 eV on Ni: Ni, majority 1.00 × 4, 0.74 and minority 1.00 × 3, 0.35, 0.24.", "The electrons with a U may settle in several states, and this is the lowest that a search found in this cell."]}, "run_times": {"relaxation_and_ground_state": ["The learned potential PET-OMat, first guess at the structure, which DFT may not use (9 atoms): 9 s on 4 vCPUs (AMD EPYC).", "r²SCAN+U+rVV10 single point, 9 runs: from 12 s (9 atoms, 60 k-points, light settings) to 37 s (9 atoms, 32 k-points, spin-polarised) on 4 vCPUs (Intel Xeon), summing to 3.7 min.", "r²SCAN+U+rVV10 single point, 9 runs (spin-polarised): from 11 s (9 atoms, 192 k-points) to 38 s (18 atoms, 96 k-points) on 16 vCPUs, summing to 2.9 min.", "r²SCAN+U+rVV10 search for the lowest filling of the orbitals, 3 runs (spin-polarised, light settings): from 28 s (9 atoms, 12 k-points) to 74 s (18 atoms, 9 k-points) on 4 vCPUs (Intel Xeon), summing to 2.7 min.", "r²SCAN+U+rVV10 relaxation (9 atoms, 72 k-points, spin-polarised, 7 steps): 32 s on 16 vCPUs (Intel Xeon).", "r²SCAN+U+rVV10 single point with band energies, 2 runs (18 atoms, 96 k-points, spin-polarised): 57 s (bands at 45 k-points) and 1.8 min (bands at 79 k-points) on 16 vCPUs (Intel Xeon).", "Together these used 2.1 vCPU-hours."]}}